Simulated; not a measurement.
{"formula": "Co2Pd", "space_group": "I4/mmm", "property": "magnetocrystalline anisotropy and orbital moments", "method": {"name": "r²SCAN with spin–orbit coupling, in the projected form, by second variation, summed by tetrahedra", "program": "dft", "known_error": "On 20 ferromagnetic metals in our tests, given their measured structures and orders, it had the measured easy direction for 16 and the anisotropy constant within a factor of two for 10, but another order can reverse its sign. r²SCAN has no unique form for spins that can tilt. On 60 random magnets with small cells, in the DFT code but with smearing, older PAW data and coarser k-meshes, the spin–orbit part in its multicollinear form, which we trust less, differed from the projected form's by a median of 21%, and had the other sign for 6. In the projected form, second variation came within 10% of self-consistent runs for 56 of the 58 of those that had both."}, "notes": ["The anisotropy field is 2K/M, the magnetic hardness is √(K/μ₀M²), and the bound on the energy product is for a coercivity as large as that field.", "The anisotropy is for 0 K, and includes the dipolar energy. We haven't tested the orbital moments against measurements.", "The remaining notes are on the crystal's structure and ground state.", "r²SCAN puts the magnetic metals Cr, Fe and Co too low in energy beside many of their compounds, so one that has been made can seem unstable, most of all where that element is among its competing phases.", "r²SCAN can give a metal moments that are too large, or that the real one lacks, and can choose the wrong order."], "caution": "The crystal's structure or ground state is in some doubt; see the notes after the results.", "structure": {"cell": {"a": 2.926, "c": 8.814}, "sites": [["Co", "4e", 0, 0, 0.3153], ["Pd", "2a", 0, 0, 0]], "relaxed_in": "r²SCAN", "starting_structure": "a calculated one from the Alexandria database"}, "values": {"anisotropy_constant_MJ_per_m3": 2.63, "anisotropy_energy_meV_per_magnetic_atom": 0.31, "easy_axis": "c", "direction_is_clear_of_the_k_point_error": true, "anisotropy_field_T": 5.1, "magnetic_hardness_parameter": 1.4, "bound_on_the_energy_product_kJ_per_m3": 333, "spin_magnetisation_T": 1.29, "orbital_moments_μB": {"spins along c": {"Co": 0.08, "Pd": 0.024}, "spins along a": {"Co": 0.076, "Pd": 0.032}}}, "ground_state": {"method": "r²SCAN", "program": "dft", "energy_above_hull_meV_per_atom": 54, "magnetic_order": "ferromagnetic"}, "notes_on_the_results": {"notes": ["Spin–orbit coupling is added to the collinear state by second variation. In r²SCAN the spin moments within atomic spheres are Co 2.11, Pd 0.18 μB.", "The easy axis is c. Spins at right angles to it, along a, cost 0.310 meV per magnetic atom more, so K = 2.63 MJ/m³, to within about 0.11 from the k-points and how they are summed.", "In meV per magnetic atom, the energy along a less that along c is made of +0.323 from spin–orbit coupling in second variation with smearing, +0.011 from removing the smearing and −0.024 from the dipolar fields between the atoms (without a sample's shape). Half the change in each element's spin–orbit energy is Co +0.121, Pd +0.199. That splits what two elements cause together equally between them, and would add up to the first part if second order were exact.", "Orbital moments are means over a site's atoms, projected on orthogonalised (Löwdin) atomic orbitals, in second variation, and positive where parallel to the atom's spin.", "The dipolar part is summed over the spin density of the run without spin–orbit coupling. It leaves out each atom's field on itself, taking an atom to be all the points that lie nearest to it. With touching spheres as the atoms, it would be −0.023 meV per magnetic atom, in place of −0.024.", "In its projected form, r²SCAN sees the spin density only along the direction that is being tested, so a tilt of the spins away from that direction has no exchange field.", "The finest k-mesh has 9,000 points. The directions' energies are summed on it by tetrahedra, which have no smearing but converge more slowly with the k-mesh. The density, the spin and orbital moments and the elements' shares have a Gaussian smearing of 0.1 eV. The PAW data and the cutoff, of 561 eV, are the defaults of the DFT code.", "The remaining notes are on the crystal's structure and ground state.", "The crystal's relaxation moved far from the starting structure.", "The crystal's relaxation began in space group Immm with 3 atoms in the primitive cell, and ended within 0.03 Å of the higher symmetry of space group I4/mmm."]}, "run_times": {"this_property": ["r²SCAN single point (3 atoms, 1,125 k-points, spin-polarised): 10 s on 4 vCPUs (Intel Xeon).", "NumPy and SciPy, dipolar sum over the spin density: 1 s on 4 vCPUs (Intel Xeon).", "r²SCAN single point with force-theorem magnetic anisotropy, continued from the converged state (3 atoms, 1,125 k-points, 9,000-point k-mesh for the non-self-consistent bands, spin-polarised): 74 s on 4 vCPUs (Intel Xeon).", "Together these used 5.7 vCPU-minutes."]}}